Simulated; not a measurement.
{"material": "amorphous Ge₃₈As₂₈Se₃₄", "nominal_atomic_percent": {"As": 28.0, "Ge": 38.0, "Se": 34.0}, "how_its_cells_were_made": "A learned potential (a NEP) cooled 6 melts of about 100 atoms (starting temperature 1200 K) at 0.7 K/ps, under 0.3 GPa, and another, PET-MAD, annealed them. VASP, in r²SCAN+rVV10 without spin, then relaxed each glass's atoms and volume at 0 K. The melts were cooled under a load, which was chosen to bring six trial glasses near their measured densities. So fast a quench leaves more disorder than a real glass has, and the composition may really crystallise or unmix.", "cell": "Number 6 of 6. One cell's values scatter about the glass's.", "atoms_in_the_cell": {"As": 28, "Ge": 38, "Se": 34}, "structure": {"method": "A learned potential's quench, last relaxed in r²SCAN+rVV10 by our DFT code.", "cubic_cell_side_angstrom": 13.89, "positions_angstrom": {"As": [[8.9, 9.7, 3.08], [10.51, 5.87, 8.17], [12.93, 9.33, 2.66], [6.11, 7.91, 0.8], [13.85, 10.21, 9.77], [5.47, 7.75, 12.25], [9.96, 12.73, 7.38], [7.15, 4.62, 6.34], [8.03, 9.58, 11.17], [5.3, 1.99, 0.75], [2.11, 8.92, 9.91], [9.14, 6.1, 6.16], [8.17, 11.09, 7.37], [9.76, 11.97, 3.09], [12.47, 5.21, 10.58], [12.21, 7.61, 7.61], [4.93, 10.1, 1.12], [4.99, 0.77, 10.69], [10.24, 9.17, 10.05], [8.72, 8.62, 6.88], [3.47, 6.42, 12.98], [4.88, 10.15, 12.56], [9.16, 6.92, 9.95], [4.13, 3.88, 1.71], [10.09, 5.01, 11.19], [11.65, 4.32, 0.98], [0.44, 10.4, 4.41], [6.29, 11.28, 5.8]], "Ge": [[13.22, 12.62, 4.62], [10.96, 9.24, 6.1], [4.93, 9.89, 7.34], [2.68, 9.3, 1.73], [9.97, 5.65, 13.55], [8.51, 2.82, 8.24], [0.79, 4.05, 4.16], [1.14, 12.11, 11.04], [5.42, 6.49, 6.2], [12.34, 3.03, 8.73], [8.68, 0.84, 6.67], [6.12, 2.47, 9.21], [7.54, 2.9, 0.35], [10.96, 11.72, 5.36], [7.05, 0.32, 11.84], [4.23, 2.26, 12.42], [8.26, 9.17, 0.72], [12.11, 11.15, 13.19], [0.99, 0.42, 5.66], [13.68, 6.65, 3.02], [3.97, 4.54, 11.43], [1.76, 6.89, 11.24], [8.45, 11.16, 13.05], [13.74, 3.35, 11.99], [1.82, 7.74, 5.71], [7.19, 11.27, 9.6], [2.8, 2.82, 3.46], [12.31, 9.26, 11.51], [1.8, 3.43, 0.29], [13.31, 6.96, 12.07], [7.35, 9.24, 4.94], [1.89, 0.61, 10.01], [8.42, 2.19, 3.91], [11.78, 11.33, 1.77], [10.95, 4.82, 4.89], [4.35, 0.29, 6.78], [2.52, 10.24, 11.95], [10.94, 8.49, 3.8]], "Se": [[10.61, 6.36, 2.95], [7.28, 4.29, 3.93], [10.3, 12.57, 12.63], [1.88, 13.32, 7.64], [0.2, 2.61, 6.1], [8.43, 2.21, 12.17], [4.36, 2.61, 7.51], [13.79, 12.78, 12.97], [3.12, 0.56, 4.44], [13.4, 1.4, 10.35], [6.0, 4.69, 10.2], [11.89, 2.49, 13.37], [12.97, 6.01, 5.98], [4.83, 11.3, 9.29], [9.21, 1.87, 1.72], [5.73, 7.84, 8.19], [7.74, 5.27, 0.45], [5.77, 7.69, 4.13], [10.2, 8.06, 13.82], [2.37, 7.32, 3.04], [8.22, 13.34, 9.97], [7.09, 0.44, 4.83], [12.84, 13.37, 2.4], [1.22, 9.18, 13.72], [0.64, 2.31, 2.27], [2.05, 11.28, 2.87], [6.82, 12.77, 13.72], [10.38, 1.8, 5.22], [2.07, 4.82, 9.98], [2.29, 1.17, 13.2], [2.87, 9.91, 6.3], [13.52, 5.88, 0.47], [10.39, 1.76, 9.43], [3.19, 5.77, 6.26]]}}, "density": {"method": "The volume that VASP's r²SCAN+rVV10 gave after the learned potential's quench.", "known_error": "It was about 4% under the measured density in 32 chalcogenide glasses and films.", "g_per_cm3": 4.67}, "thermal_conductivity": {"method": "Calculated by the harmonic theory of Allen and Feldman, in r²SCAN+rVV10 without spin, by our plane-wave PAW DFT code. That relaxed the cell's atoms again at its volume, to 0.003 eV/Å, and found its force constants by perturbation theory, at 300 eV and Γ. They were interpolated to 4×4×4 wavevectors, with the long-ranged forces of the Born charges. A mode's diffusivity sums its couplings to the others by the heat flux, and we gave that sum's delta function a Gaussian's standard deviation of 0.45 meV, which is four spacings of the lower half of the modes. The modes have Bose–Einstein statistics, and the structure is frozen at every temperature. Anharmonicity, the long free paths of sound waves, any electrons' heat and a film's interfaces are left out.", "known_error": "It usually reads low, and it failed its check on changes. For about 35 chalcogenide glasses and films at room temperature, it gave a median of about 0.75 of the measured value, and 0.6 to 1.15 for eight in ten. Most bulk selenides read about 0.7, as did Ge₂Sb₂Te₅, the best-measured film, while one laboratory's films and two Te-rich glasses mostly read high. It followed the changes among bulk Ge–Ga–Se glasses, but among like tellurides it did worse than assuming none. Other temperatures are unchecked, and many such glasses soften or crystallise below 600 K.", "at_300_k_w_per_m_k": 0.196, "along_x_y_and_z_at_300_k_w_per_m_k": [0.214, 0.182, 0.192], "by_temperature_w_per_m_k": {"100 K": 0.173, "150 K": 0.186, "200 K": 0.192, "250 K": 0.195, "300 K": 0.196, "400 K": 0.198, "500 K": 0.199, "600 K": 0.199}}, "dielectric_response": {"method": "Perturbation theory in r²SCAN+rVV10 by our DFT code, on one shifted k-point, with the ions' part from the harmonic modes at Γ. One soft mode can dominate that part in a cell.", "known_error": "These weren't checked against measurements, and defect levels in a quenched cell's gap can inflate them. In 99 chalcogenide cells the electronic constant was a median 6% above that of a method in VASP, and the static one 9%. In this cell, the program warned that the k-points may be too few for this response.", "electronic_dielectric_constant": 12.3, "static_dielectric_constant": 18.7, "mean_born_charges_e": {"As": -0.26, "Ge": 1.85, "Se": -1.85}}, "run_times": ["r²SCAN+rVV10 relaxation, perturbation theory with a field and Allen–Feldman sums in our DFT code (100 atoms): 842 s on 16 vCPUs (AMD EPYC)."]}